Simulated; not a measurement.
{"formula": "Ba2HoCu3O6", "space_group": "P4/mmm", "property": "magnetic ordering temperature, exchange couplings and magnons", "method": {"name": "r²SCAN linear response, with a classical Monte Carlo", "program": "Our DFT code and UppASD 6.0.2"}, "notes": ["The spins are turned slightly, with all the electrons free to relax, and the energy is mapped on E = −Σ J e·e over pairs of unit vectors, so a positive J favours parallel spins.", "The response leaves out the U with which the crystal was relaxed.", "The Curie–Weiss temperature is much rougher than an ordering temperature, and can have the wrong sign where couplings compete.", "A coupling's neighbours are the number of such pairs that an atom of its first site has, on average.", "With the same couplings, quantum spins S would have mean-field and Curie–Weiss temperatures (S + 1)/S times as large as these classical ones.", "An element's sites are numbered as they come in the structure.", "The remaining notes are on the crystal's structure and ground state.", "Ho is calculated as trivalent, with its 4f electrons held in the core, so their moment and levels are left out. Its PAW file is pslibrary's, regenerated with an added f projector that was set by agreement with VASP.", "In our tests on ten oxides and oxychlorides of divalent Cu, the gap in r²SCAN with a U missed measured ones by 0.4 eV on average, and was from 1.0 too narrow to 0.4 too wide.", "r²SCAN+U can choose the wrong magnetic order, or give one to a crystal that really has none."], "caution": "Some of these results are doubtful; see the notes after them.", "values": {"neel_temperature_without_4f_moments_K": 229, "mean_field_temperature_without_4f_moments_K": 392, "curie_weiss_temperature_without_4f_moments_K": -339, "model_keeps_the_order": true, "magnon_bandwidth_meV": 436, "fastest_magnon_speed_km_per_s": 140, "slowest_magnon_speed_km_per_s": 7.3, "mean_spins_with_what_they_induce_μB": {"Cu2": 0.64}, "chief_couplings": [{"pair": "Cu2–Cu2", "distance_Å": 3.23, "neighbours": 1, "spins": "opposed", "J_meV": -2.8}, {"pair": "Cu2–Cu2", "distance_Å": 3.85, "neighbours": 4, "spins": "opposed", "J_meV": -20.2}, {"pair": "Cu2–Cu2", "distance_Å": 5.03, "neighbours": 4, "spins": "parallel", "J_meV": 0.5}, {"pair": "Cu2–Cu2", "distance_Å": 5.44, "neighbours": 4, "spins": "parallel", "J_meV": 5.4}, {"pair": "Cu2–Cu2", "distance_Å": 7.69, "neighbours": 4, "spins": "parallel", "J_meV": -5.1}, {"pair": "Cu2–Cu2", "distance_Å": 8.6, "neighbours": 8, "spins": "opposed", "J_meV": -1.3}, {"pair": "Cu2–Cu2", "distance_Å": 8.62, "neighbours": 1, "spins": "opposed", "J_meV": -0.01}, {"pair": "Cu2–Cu2", "distance_Å": 10.88, "neighbours": 4, "spins": "parallel", "J_meV": 1.8}]}, "structure": {"cell": {"a": 3.846, "c": 11.858}, "sites": [["Ba", "2g", 0, 0, 0.3048], ["Ho", "1a", 0, 0, 0], ["Cu", "1d", 0.5, 0.5, 0.5], ["Cu", "2h", 0.5, 0.5, 0.1364], ["O", "2h", 0.5, 0.5, 0.3472], ["O", "4i", 0, 0.5, 0.119]], "relaxed_in": "r²SCAN+U (U = 3 eV on Cu)", "starting_structure": "a calculated one from the Materials Project"}, "ground_state": {"method": "r²SCAN+U", "program": "our DFT code", "energy_above_hull_meV_per_atom": 0, "magnetic_order_without_4f_moments": "antiferromagnetic"}, "notes_on_the_results": {"notes": ["In this calculation it is an insulator, with a gap of 0.34 eV. That is judged on a k-mesh, between whose points so narrow a gap may close. The 4f spins of Ho are left out, since those electrons are held in the core. So these results are for the other spins alone. In the real crystal the 4f spins couple to those, which can change the order, its temperature and its magnons, most where the other spins' own couplings are weak.", "All of one atom's couplings add up to: Cu2 +101 meV. In such a sum each counts as positive where it favours this order. The model fades them out between 7 and 14 Å, and each sum is of the faded ones, though the chief couplings are given whole. In the model, parallel spins lie 94 meV per spin above this order, with the structure held.", "In the model this order is stable against every small turn, so no spiral, canting or other order lies lower.", "In one direction its order has next to no stiffness, since its layers or chains are hardly coupled or since couplings cancel, and a lone layer or chain of such spins never quite orders. So the Monte Carlo's figure is only an estimate: the temperature at which the order spreads across the finite sample that was simulated, or across one of its layers. Whether and where the real crystal orders would depend on its anisotropy and on quantum fluctuations, which are left out.", "The magnons are from linear spin-wave theory without anisotropy. The highest magnons lie above this calculation's gap of about 0.34 eV, though the theory assumes that they lie far below the electrons' own excitations. So their bandwidth may be far too high.", "The response is on a k-mesh of 72 points, with a smearing of 0.05 eV.", "On Cu, r²SCAN's magnons are probably too high, as Sr₂CuO₂Cl₂'s are by nearly half."]}, "run_times": {"this_property": ["Our DFT code, r²SCAN single point (24 atoms, 75 k-points, spin-polarised, light settings): 47 s on 4 vCPUs (AMD EPYC).", "Our DFT code, r²SCAN single point with exchange couplings (24 atoms, 72 k-points, spin-polarised): 1.9 min on 16 vCPUs (Intel Xeon).", "UppASD, classical Heisenberg Monte Carlo temperature scan with the model's ground state and spin waves (4 spins and 248 couplings per cell, supercells of some thousands of spins): 4.7 min on 2 vCPUs (AMD EPYC).", "Together these used 43 vCPU-minutes."]}}